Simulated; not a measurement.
{"formula": "K2CaMgH6", "space_group": "Fm-3m", "property": "band gap", "method": {"name": "HSE06, without phonons or spin–orbit coupling, but for the values that name the coupling", "program": "dft", "known_error": "In our tests on crystals other than halides to which it gave 4 to 6 eV, HSE06 missed 14 measured band gaps by 0.4 eV on average, nearly always too narrow, and 28 edges of absorption by as much, either way."}, "structure": {"cell": {"a": 8.423}, "sites": [["K", "8c", 0.25, 0.25, 0.25], ["Ca", "4a", 0, 0, 0], ["Mg", "4b", 0.5, 0.5, 0.5], ["H", "24e", 0.2645, 0, 0]], "relaxed_in": "r²SCAN", "starting_structure": "a calculated one from the Open Quantum Materials Database"}, "values": {"band_gap_eV": 4.36, "gap_type": "indirect", "valence_top_at": "W", "conduction_bottom_at": "X", "least_direct_gap_eV": 4.4, "least_direct_gap_at": "X", "band_gap_with_spin_orbit_eV": 4.36}, "ground_state": {"method": "r²SCAN", "program": "dft", "energy_above_hull_meV_per_atom": 32, "band_gap_eV": 3.74, "magnetic_order": "none"}, "notes_on_the_results": {"notes": ["Spin–orbit coupling doesn't change the gap in r²SCAN on this structure, and so is taken not to change HSE06's."]}, "run_times": {"this_property": ["HSE06 single point (10 atoms, 4×4×4 k-mesh): 6 s on 16 vCPUs (Intel Xeon).", "r²SCAN+SOC single point with band energies (10 atoms, 4×4×4 k-mesh, with a search for the band edges over many further k-points): 5 s on 16 vCPUs (Intel Xeon).", "Together these used 2.9 vCPU-minutes.", "Of these, the runs added for a study of the band edges with spin–orbit coupling (methods run: r²SCAN+SOC) used 80 vCPU-seconds.", "A calculation may also rest on runs that weren't added for it."]}}